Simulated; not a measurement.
{"formula": "TbNiSb", "space_group": "F-43m", "property": "Seebeck coefficient against doping and temperature", "of": {"carriers": "holes"}, "method": {"name": "Boltzmann equation at a constant relaxation time, on r²SCAN's bands with spin–orbit coupling", "program": "VASP 6.6.1 and BoltzTraP2 26.3.1", "known_error": "In our tests on 18 doped crystals with gaps under 1 eV in r²SCAN, it missed 76 measured coefficients by 24 μV/K in the median, and nine in ten by under 100."}, "notes": ["The bands are VASP's, with its own PAW files, since our DFT code can't give spin–orbit coupling with the PAW files that we made to hold 4f in the core. So their gap without the coupling can differ from the ground state's.", "BoltzTraP2 interpolated the bands from 197 k-points that symmetry leaves distinct, and misses further points near the edges by about 2 meV.", "In an intermetallic compound of a transition metal, HSE06 can make the gap far too wide.", "The undoped values hang on the gap, and the coefficient above all on the assumption that electrons and holes have the same relaxation time. At 300 K they hold only for a perfect crystal, since a real one's defects can outnumber so few carriers.", "Each mass is that of one parabolic band with as many holes and the same conductivity or Seebeck coefficient. Those are of the holes alone, and count the undoped crystal's own among them.", "While one sign of carrier conducts, the coefficient depends on how the relaxation time changes with energy, and not on its length. The second set of values has scattering in proportion to the density of states, which in doped crystals missed measurements by more, nearly always falling short, and sometimes had the wrong sign.", "The highest power factor is sought among the dopings of 10¹⁷ to 10²¹ per cm³ that give the coefficient the carriers' own sign, and leave the Fermi level within 0.5 eV of the gap.", "Doping only moves the Fermi level in the static crystal's bands, which is crude at 10²¹ per cm³. Phonon drag and polarons are left out, and whether the crystal can be so doped or so heated isn't calculated.", "The remaining notes are on the crystal's structure and ground state.", "Tb is calculated as trivalent, with its 4f electrons held in the core, so their moment and levels are left out. Its PAW file is pslibrary's, regenerated with an added f projector that was set by agreement with VASP.", "The ground state's values with spin–orbit coupling are our DFT code's without it, plus the changes that VASP finds in r²SCAN, since our DFT code can't add it with our PAW files that hold 4f electrons in the core."], "caution": "Some of these results are doubtful; see the notes after them.", "values": {"net_doping_per_cm3": [1e+18, 1e+19, 1e+20, 1e+21], "seebeck_coefficient_microvolt_per_K": {"300 K": [479, 286, 122, 34], "600 K": [153, 349, 199, 67], "900 K": [33, 121, 237, 100]}, "seebeck_coefficient_with_scattering_by_density_of_states_microvolt_per_K": {"300 K": [406, 218, 76, 8], "600 K": [316, 304, 138, 18], "900 K": [176, 210, 177, 33]}, "conductivity_over_relaxation_time_1e18_per_ohm_m_s": {"300 K": [0.067, 0.67, 6.6, 52], "600 K": [0.26, 0.69, 6.3, 50], "900 K": [1.7, 1.8, 6.0, 46]}, "undoped_seebeck_coefficient_microvolt_per_K": {"300 K": 143, "600 K": 58, "900 K": 22}, "undoped_seebeck_coefficient_with_scattering_by_density_of_states_microvolt_per_K": {"300 K": 591, "600 K": 284, "900 K": 172}, "undoped_conductivity_over_relaxation_time_1e18_per_ohm_m_s": {"300 K": 0.0015, "600 K": 0.24, "900 K": 1.6}, "undoped_carriers_of_each_sign_per_cm3": {"300 K": 1.3e+16, "600 K": 2.2e+18, "900 K": 1.6e+19}, "fermi_level_below_the_valence_band_top_eV": {"300 K": [-0.07, -0.01, 0.08, 0.32], "600 K": [-0.16, -0.09, 0.05, 0.31], "900 K": [-0.15, -0.13, 0.0, 0.28]}, "conductivity_mass_in_electron_masses": {"300 K": [0.42, 0.42, 0.43, 0.54], "600 K": [0.44, 0.44, 0.45, 0.56], "900 K": [0.48, 0.48, 0.49, 0.61]}, "seebeck_mass_in_electron_masses": {"300 K": [0.9, 0.91, 0.99, 1.1], "600 K": [1.0, 1.0, 1.0, 1.1], "900 K": [1.1, 1.1, 1.1, 1.2]}, "highest_power_factor_over_relaxation_time_1e10_W_per_m_K2_s": {"300 K": 9.9, "600 K": 28, "900 K": 49}, "doping_at_that_power_factor_per_cm3": {"300 K": 1e+20, "600 K": 3e+20, "900 K": 5e+20}, "seebeck_coefficient_at_that_power_factor_microvolt_per_K": {"300 K": 118, "600 K": 132, "900 K": 135}, "gap_of_these_bands_eV": 0.42}, "structure": {"cell": {"a": 6.333}, "sites": [["Tb", "4a", 0, 0, 0], ["Ni", "4c", 0.25, 0.25, 0.25], ["Sb", "4b", 0.5, 0.5, 0.5]], "relaxed_in": "r²SCAN", "starting_structure": "a measured one from the Crystallography Open Database"}, "ground_state": {"method": "r²SCAN", "program": "our DFT code", "energy_above_hull_meV_per_atom": 0, "magnetic_order_without_4f_moments": "none"}, "notes_on_the_results": {"notes": ["The undoped crystal's own electrons and holes change the coefficient by 10 μV/K or more up to 10¹⁹ per cm³ at 600 K and up to 10²⁰ at 900 K, and the second set's often at heavier doping and lower temperature too. Those values hang on the gap, and on giving electrons and holes the same relaxation time. In our DFT code and without spin–orbit coupling, HSE06 gives these bands a gap of 0.47 eV.", "The bands have a gap of 0.42 eV, against a gap of 0.44 eV without spin–orbit coupling. The 4f electrons of Tb are held in the core. That leaves out their moments, which would scatter the carriers, and their levels, which may lie in the gap and trap them.", "Within 0.3 eV of their top, the valence bands have maxima at Γ (one valley, shared by 2 bands) and at Γ (one valley, 0.08 eV lower).", "The remaining notes are on the crystal's structure and ground state.", "Learned potentials relaxed some other structures of this formula and put them higher, and DFT didn't calculate them, so one may still be lower.", "Without spin–orbit coupling, a narrow gap in r²SCAN of a compound of Sb, Te, Hg or Tl can be too wide as well as too narrow."]}, "run_times": {"this_property": ["VASP, r²SCAN single point, 2 runs (3 atoms): 28 s (4×4×4 k-mesh, light settings) and 34 s (7×7×7 k-mesh) on 4 vCPUs (AMD EPYC).", "VASP, r²SCAN single point with band energies (3 atoms, 7×7×7 k-mesh, bands at 99 k-points): 1.8 min on 4 vCPUs (AMD EPYC).", "VASP, r²SCAN+SOC single point with band energies, 4 runs (3 atoms, 7×7×7 k-mesh): from 9.9 min (bands at 35 k-points) to 23 min (bands at 95 k-points) on 4 vCPUs, summing to 60 min.", "BoltzTraP2, band interpolation and Boltzmann transport (3 atoms, 12 bands, 197 irreducible k-points): 25 s on 4 vCPUs (AMD EPYC).", "BoltzTraP2, band interpolation and search for valleys (3 atoms, 12 bands, 197 irreducible k-points): 26 s on 4 vCPUs (AMD EPYC).", "Together these used 4.2 vCPU-hours."]}}